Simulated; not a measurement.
{"formula": "Nb12MoIn3", "space_group": "Pmmm", "property": "electric field gradients and quadrupole couplings", "method": {"name": "r²SCAN", "program": "dft", "known_error": "In our tests on 74 crystals, 83 quadrupole couplings of various elements lay typically 10% from the measured ones, and within 25% four times in five, though small ones can be far off."}, "notes": ["The gradients are for atoms at rest. Vzz is the tensor's principal value of largest size. A coupling is the size of eQVzz/h, for the isotope's tabulated quadrupole moment Q (Stone, IAEA, INDC(NDS)-0833, 2021). A site's number counts its element's sites in the structure's order.", "Spin–orbit coupling is left out, which can move the gradients at and beside In. In our tests it moved some heavy elements' by next to nothing, and Bi's in Bi₂Se₃ by over half."], "caution": "Some of these results are doubtful; see the notes after them.", "structure": {"cell": {"a": 5.267, "b": 5.3, "c": 10.554}, "sites": [["Nb", "2i", 0.2593, 0, 0], ["Nb", "2j", 0.2506, 0, 0.5], ["Nb", "2r", 0, 0.5, 0.1181], ["Nb", "2r", 0, 0.5, 0.3719], ["Nb", "4v", 0.5, 0.2583, 0.2433], ["Mo", "1f", 0.5, 0.5, 0], ["In", "1h", 0.5, 0.5, 0.5], ["In", "2q", 0, 0, 0.2494]], "relaxed_in": "r²SCAN", "starting_structure": "a calculated one from the Alexandria database"}, "values": {"sites": {"Nb1": {"Vzz_1e21_V_per_m2": 10.7, "asymmetry": 0.83, "isotope": "93Nb", "quadrupole_coupling_size_MHz": 83.0, "highest_NQR_line_MHz": 13.0}, "Nb2": {"Vzz_1e21_V_per_m2": 10.6, "asymmetry": 0.11, "isotope": "93Nb", "quadrupole_coupling_size_MHz": 82.0, "highest_NQR_line_MHz": 13.7}, "Nb3": {"Vzz_1e21_V_per_m2": 14.3, "asymmetry": 0.68, "isotope": "93Nb", "quadrupole_coupling_size_MHz": 110, "highest_NQR_line_MHz": 17.7}, "Nb4": {"Vzz_1e21_V_per_m2": 5.26, "asymmetry": 0.27, "isotope": "93Nb", "quadrupole_coupling_size_MHz": 40.7, "highest_NQR_line_MHz": 6.75}, "Nb5": {"Vzz_1e21_V_per_m2": 9.38, "asymmetry": 0.4, "isotope": "93Nb", "quadrupole_coupling_size_MHz": 72.6, "highest_NQR_line_MHz": 11.9}, "Mo": {"Vzz_1e21_V_per_m2": -1.23, "asymmetry": 0.19, "isotope": "95Mo", "quadrupole_coupling_size_MHz": 0.654, "highest_NQR_line_MHz": 0.195}, "In1": {"Vzz_1e21_V_per_m2": -1.15, "asymmetry": 0.53, "Vzz_axis": "along a", "isotope": "115In", "quadrupole_coupling_size_MHz": 21.5, "highest_NQR_line_MHz": 3.51}, "In2": {"Vzz_1e21_V_per_m2": 0.23, "asymmetry": 0.11, "Vzz_axis": "along b", "isotope": "115In", "quadrupole_coupling_size_MHz": 4.37, "highest_NQR_line_MHz": 0.727}}}, "ground_state": {"method": "r²SCAN", "program": "dft", "energy_above_hull_meV_per_atom": 14, "magnetic_order": "none"}, "notes_on_the_results": {"notes": ["At In2, a coarser mesh of k-points changes the gradient by 10%.", "By Löwdin's projections, In1's p orbital along the axis of Vzz holds 0.85 electrons, and the two across it 0.84 each on average; In2's p orbital along the axis of Vzz holds 0.86 electrons, and the two across it 0.86 each on average. These counts move charge from anions to cations, so they compare only between sites with like neighbours, and to about 0.03 electron. In our tests an imbalance of under 0.2 electron followed the gradient poorly.", "At Nb1, Nb2, Nb3, Nb4, Nb5 and Mo, a coarser mesh of k-points may change the gradient by up to a quarter, or by 0.04 × 10²¹ V/m² where it is small.", "Where the asymmetry is near 1, Vzz's sign and axis say little."]}, "run_times": {"this_property": ["r²SCAN single point with electric field gradients, 2 runs (16 atoms): 17 s (648 k-points) and 20 s (294 k-points) on 16 vCPUs.", "r²SCAN single point (16 atoms, 294 k-points): 30 s on 16 vCPUs (Intel Xeon).", "Together these used 18 vCPU-minutes."]}}